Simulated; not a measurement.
{"formula": "La2B2C3", "space_group": "C2/m", "property": "refractive index and optical absorption", "method": {"name": "r²SCAN by independent particles, moved to HSE06's gap, without excitons, local fields, phonons or spin–orbit coupling", "program": "dft"}, "notes": ["Optical spectrum by independent particles, in the DFT code with r²SCAN, without excitons, local fields, phonons or spin–orbit coupling. Every transition is moved up by 0.19 eV, which makes the least direct gap 0.27 eV, as in HSE06. That is also its band gap."], "caution": "Some of these results are doubtful; see the notes after them.", "values": {"refractive_index_at_589_nm": null, "onset_of_direct_absorption_at_1_per_μm_eV": null}, "structure": {"cell": {"a": 14.184, "b": 3.921, "c": 4.116, "beta": 94.01}, "sites": [["La", "4i", 0.352, 0, 0.7412], ["B", "4i", 0.0791, 0, 0.8067], ["C", "2a", 0, 0, 0], ["C", "4i", 0.1727, 0, 0.7084]], "relaxed_in": "r²SCAN", "starting_structure": "a calculated one from the Alexandria database"}, "ground_state": {"method": "r²SCAN", "program": "dft", "energy_above_hull_meV_per_atom": 59, "magnetic_order": "none"}, "notes_on_the_results": {"notes": ["The unshifted direct gap is under 0.15 eV. The dipoles grow as one over that gap, and a shift doesn't shrink them, so the absorption near the edge can be far too high. So none of the figures in these notes is given as a value.", "The transition across r²SCAN's least direct gap, at Γ, is weak: its Kane energy 2|p|²/m is 0.03 eV, as a mean over polarisations. The first one at that point whose mean Kane energy is 1 eV or more lies 1.94 eV higher.", "Averaged over polarisations, absorption reaches 1 per μm (10⁴ cm⁻¹) at 0.42 eV, which is 0.15 eV above the band gap of 0.27 eV, and 10 per μm at 0.59 eV. At 589 nm (2.10 eV) it is 27 per μm.", "Some polarisation reaches 1 per μm at 0.31 eV, and at 0.94 eV all of them do, a spread of 0.62 eV. The first polarisation lies along b and the last nearly perpendicular to the ab plane, 90° apart. In between, the strongest absorption falls back to 0.78 per μm, at 0.40 eV.", "Up to 7 eV, the mean ε₂, smoothed by 0.1 eV, has peaks of 13 at 0.6 eV, 11 at 1.4 eV, 7.4 at 3.3 eV and 7.5 at 5.3 eV.", "With the ions held, the mean permittivity is 19.13 in the static limit, for a long-wave index of 4.37 and a birefringence of 3.290. At 589 nm the mean refractive index is 2.74 (2.91 at 19° from a, 2.89 at 23° from c and 2.83 along b), with a birefringence of 0.073. That photon's energy lies above the direct gap, so the index there is the real part of a complex one, and can change fast with the wavelength. The mean index doesn't rise from 656 nm to 486, where it is 2.80 and 2.70, so it has no Abbe number.", "Sunlight (AM1.5G) offers 69.0 mA/cm² above the band gap of 0.27 eV, of which a film 500 nm thick on a mirror, with no reflection at its front, absorbs 67.3. With only the radiative loss of a perfect absorber with that gap, the film's efficiency would be 3.7%.", "The shift exceeds the gap that it corrects, so the strength of the absorption near the edge is uncertain. r²SCAN misplaces the f levels of La, so the transitions from or to them are unreliable.", "The remaining notes are on the crystal's structure and ground state.", "In r²SCAN, a gap as narrow as this crystal's is often half the real one, or less."], "on_the_method": {"known_error": "Our tests don't cover a spectrum that fails its checks."}}, "run_times": {"this_property": ["HSE06 single point with band energies, 2 runs (7 atoms, 147 k-points): 15 s (bands at 7 k-points) and 30 s (bands at 5 k-points) on 16 vCPUs.", "r²SCAN single point with independent-particle optics (7 atoms, 540 k-points, 270-point k-mesh for the optics, 68 bands, k·p interpolation between the k-points): 39 s on 4 vCPUs (AMD EPYC).", "r²SCAN single point with independent-particle optics (7 atoms, 540 k-points, 1 k-point for the optics, 33 empty bands): 21 s on 4 vCPUs (AMD EPYC).", "Together these used 16 vCPU-minutes."]}}